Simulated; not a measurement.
{"formula": "MgSnO3", "space_group": "R3c", "property": "spontaneous polarisation and its reversal", "method": {"name": "r²SCAN, by the Berry phase along a path from a relaxed non-polar structure, at 0 K", "program": "The DFT code, with our own scripts for that structure, the path, the branch and the barrier", "known_error": "In our tests on 22 ferroelectric phases, the polarisation at 0 K was typically 28% from the one measured at finite temperature and usually too high, by half or more in all five with barriers under 5 meV per atom. At worst it was 6.6 times the measured one in SrBi₂Ta₂O₉ and 3.5 times in Sn₂P₂S₆, or 1.9 and 2.3 times other published values, which we took up only after seeing those misses. No measurement tests the barrier or the field."}, "notes": ["The polarisation is the change from the reference, a non-polar structure halfway to the reversed crystal, on the one branch that the Berry phase follows over 7 points of a path from there to the crystal, which are interpolated and not relaxed. It is the charge that this route carries, and one that moves other atoms, or turns whole molecules, can give another size or the opposite sign.", "The reference was relaxed with its symmetry held, and is given with its own axes, origin and order of sites.", "The shifts of the crystal's sites run from the reference to the crystal, and are measured from the mean of the O atoms.", "The reference is the top of the path. Another route could be easier.", "The ideal field comes from the path's steepest slope of the energy against the polarisation, with the whole crystal turning over at once. Real crystals switch at far lower fields, by moving the walls between domains, if they don't break down first.", "Of two possible references that were found, DFT was given only the one that a learned potential, PET-OMat, chose after relaxing each itself. No value here is the potential's.", "Where a cation has a lone pair, as Pb, Bi and Sn can, r²SCAN can greatly overstate the polar distortion, as it did in PbTiO₃ and Sn₂P₂S₆.", "The values leave out spin–orbit coupling.", "The remaining notes are on the crystal's structure and ground state.", "The gap in r²SCAN is typically 20 to 30% too narrow, by our tests."], "values": {"spontaneous_polarisation_μC_per_cm2": 74.3, "switching_barrier_upper_bound_meV_per_atom": 105, "polar_well_depth_upper_bound_meV_per_atom": 105, "ideal_switching_field_upper_bound_MV_per_cm": 31.6, "its_components_along_the_axes_μC_per_cm2": {"c": 74.3}, "quanta_between_branches_μC_per_cm2": {"c": 202}, "shifts_along_the_polarisation_Å": {"Mg": 0.83, "Sn": 0.26, "O": 0.0}, "reference_band_gap_eV": 2.99, "reference_energy_above_the_crystal_meV_per_atom": 105, "reference_structure": {"space_group": "R-3c", "cell": {"a": 5.352, "c": 13.855}, "sites": [["Mg", "6a", 0, 0, 0.25], ["Sn", "6b", 0, 0, 0], ["O", "18e", 0.365, 0, 0.25]]}}, "structure": {"cell": {"a": 5.239, "c": 14.04}, "sites": [["Mg", "6a", 0, 0, 0], ["Sn", "6a", 0, 0, 0.209], ["O", "18b", 0.0355, 0.3634, 0.2741]], "relaxed_in": "r²SCAN", "starting_structure": "a calculated one from the Alexandria database"}, "ground_state": {"method": "r²SCAN", "program": "dft", "energy_above_hull_meV_per_atom": 6, "magnetic_order": "none"}, "notes_on_the_results": {"notes": ["The path has a gap at every point that was calculated."]}, "run_times": {"this_property": ["The learned potential PET-OMat, screening of polarisation-switching paths (10 atoms, 2 paths): 11 s on 4 vCPUs (AMD EPYC).", "r²SCAN relaxation (10 atoms, 108 k-points, 7 steps): 10 s on 4 vCPUs (AMD EPYC).", "r²SCAN single point (10 atoms, 7×7×7 k-mesh): 4 s on 4 vCPUs (AMD EPYC).", "r²SCAN single point with band energies, 2 runs (10 atoms, 108 k-points): 2 s (bands at 11 k-points) and 5 s (bands at 66 k-points) on 4 vCPUs (AMD EPYC).", "r²SCAN single point with Berry-phase polarisation, 7 runs (10 atoms, 5×5×5 k-mesh): 5 to 7 s each on 4 vCPUs (AMD EPYC), summing to 43 s.", "Together these used 5.0 vCPU-minutes."]}}